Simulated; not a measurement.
{"formula": "K3Ag3CdBr8", "space_group": "R-3m", "property": "band gap", "method": {"name": "HSE06, without phonons or spin–orbit coupling, but for the values that name the coupling", "program": "dft", "known_error": "In our tests on 80 compounds of Cu or Ag, HSE06 missed the measured gap by 0.35 eV on average, and was usually too narrow."}, "notes": ["Coordinates of k are in the reciprocal axes of the conventional cell."], "values": {"band_gap_eV": 3.55, "gap_type": "indirect", "valence_top_at": "zone-boundary point k = (0, 0, 1.5)", "conduction_bottom_at": "Γ", "least_direct_gap_eV": 3.65, "least_direct_gap_at": "Γ", "band_gap_with_spin_orbit_eV": 3.49}, "structure": {"cell": {"a": 8.391, "c": 22.052}, "sites": [["K", "9d", 0.5, 0, 0.5], ["Ag", "9e", 0.5, 0, 0], ["Cd", "3a", 0, 0, 0], ["Br", "6c", 0, 0, 0.2622], ["Br", "18h", 0.162, 0.838, 0.0695]], "relaxed_in": "r²SCAN+rVV10", "starting_structure": "a calculated one from the Alexandria database"}, "ground_state": {"method": "r²SCAN+rVV10", "program": "dft", "energy_above_hull_meV_per_atom": 38, "band_gap_eV": 2.69, "magnetic_order": "none"}, "notes_on_the_results": {"notes": ["The gap with spin–orbit coupling is HSE06's, less the 0.06 eV that the coupling takes from the gap in r²SCAN on this structure.", "The remaining notes are on the crystal's structure and ground state.", "The crystal's relaxation began in space group C2/m with 15 atoms in the primitive cell, and ended within 0.03 Å of the higher symmetry of space group R-3m."]}, "run_times": {"this_property": ["HSE06 single point with band energies (15 atoms, 3×3×3 k-mesh, bands at 5 k-points): 45 s on 16 vCPUs (Intel Xeon).", "r²SCAN single point (15 atoms, 3×3×3 k-mesh): 25 s on 4 vCPUs (Intel Xeon).", "r²SCAN single point (15 atoms, 100 k-points): 11 s on 16 vCPUs (Intel Xeon).", "r²SCAN single point with band energies (15 atoms, 3×3×3 k-mesh, bands at 73 k-points): 22 s on 16 vCPUs (AMD EPYC).", "r²SCAN single point with band energies (15 atoms, 3×3×3 k-mesh, bands at 21 k-points): 44 s on 4 vCPUs (Intel Xeon).", "r²SCAN+SOC single point with band energies (15 atoms, 3×3×3 k-mesh, with a search for the band edges over many further k-points): 28 s on 16 vCPUs (Intel Xeon).", "Together these used 33 vCPU-minutes.", "Of these, the runs added for a study of the band edges with spin–orbit coupling (methods run: r²SCAN, r²SCAN+SOC) used 21 vCPU-minutes.", "A calculation may also rest on runs that weren't added for it."]}}